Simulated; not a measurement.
{"formula": "TaMn2", "space_group": "P6_3/mmc", "property": "relaxed structure and ground state", "method": {"name": "optB88-vdW", "program": "VASP 6.6.1", "in_general": "The crystal is relaxed with density functional theory in VASP, a plane-wave PAW code, using optB88-vdW, a nonlocal van der Waals functional, with spin. DFT starts from a learned potential's guess (PET-MAD or PET-OMat) where that lies near the starting structure, and from the starting structure too where the guess goes far. A few collinear magnetic orders are tried wherever a moment survives, and the relaxation keeps the starting symmetry unless such an order lowers it. All this is at 0 K, for perfectly ordered crystals, without zero-point energy, spin–orbit coupling or a Hubbard U. VASP gives the energies, forces and stresses, and our own optimiser moves the atoms and the cell, with the stress corrected for the finite cutoff.", "caveats": ["This functional's exchange is a GGA's, which makes a magnetic insulator's gap far too narrow, or closes it. In our test rev-vdW-DF2 gave NiCl₂ 1.0 eV, where HSE06 gave 4.2."]}, "notes": ["This functional's exchange is a GGA's, which makes a magnetic insulator's gap far too narrow, or closes it. In our test rev-vdW-DF2 gave NiCl₂ 1.0 eV, where HSE06 gave 4.2."], "values": {"volume_Å3_per_atom": 13.09, "density_g_per_cm3": 12.3, "formation_energy_eV_per_atom": -0.248, "band_gap_eV": 0.0, "magnetic_order": "antiferromagnetic", "net_spin_moment_μB_per_formula_unit": 0.0, "largest_atomic_spin_moment_μB": 0.91}, "structure": {"cell": {"a": 4.79, "c": 7.903}, "sites": [["Ta", "4f", "1/3", "2/3", 0.0638], ["Mn", "2a", 0, 0, 0], ["Mn", "6h", 0.8279, 0.6558, 0.25]], "relaxed_in": "optB88-vdW", "starting_structure": "a calculated one from the Materials Project", "before_relaxation": {"space_group": "P6_3/mmc", "cell": {"a": 4.952, "c": 7.869}, "sites": [["Ta", "4f", "1/3", "2/3", 0.0603], ["Mn", "2a", 0, 0, 0], ["Mn", "6h", 0.8301, 0.6602, 0.25]]}}, "notes_on_the_results": {"notes": ["Relaxed TaMn₂: space group P6_3/mmc, 12 atoms in the primitive cell, 13.09 Å³ per atom, 12.30 g/cm³", "Neighbours: Ta has 12 Mn (9 at 2.81 and 3 at 2.82 Å) and 4 Ta at 2.94 Å. Mn1 has 6 Mn at 2.44 Å and 6 Ta at 2.81 Å [icosahedron]. Mn2 has 6 Mn (2 at 2.32, 2 at 2.44 and 2 at 2.47 Å) and 6 Ta (4 at 2.81 and 2 at 2.82 Å) [icosahedron].", "Formation energy: −0.248 eV per atom, from bcc Ta (space group Im-3m) and antiferromagnetic γ-Mn (space group I4/mmm, not its usual form).", "Magnetism: antiferromagnetic, with no net moment. Spins are opposed in 2/3 of the Mn2–Mn2 pairs at 2.32 Å and in none of the Mn1–Mn2 pairs at 2.44 Å. The moments within atomic spheres, whose radii are about 0.4 of each atom's shortest bond and so grow with it, are Mn1 ±0.91; Mn2 ±0.70 and ±0.57 μB. DFT often gives a metal weak moments that the real one lacks, so these may not be real.", "This is the lowest state found from 31 collinear starts. On the structure relaxed from parallel spins, rougher runs with fewer k-points give the states these energies in meV per Mn, by the share of pairs that are opposed: this order (2/3 of Mn2–Mn2 at 2.31 Å and none of Mn1–Mn2 at 2.43 Å), −5.9; parallel (0.3 to 0.5 μB on only 5/8 of the Mn), −0.6; parallel (0.2 to 0.5 μB on only 5/8 of the Mn), −0.6; no moments, 0. With each relaxed and with the full k-points, this state lies 7.7 meV per Mn below parallel spins. The list leaves out further states, from −0.6 up.", "This order strains the crystal by up to 0.2% and shifts atoms by up to 0.02 Å, which is averaged out in the structure above.", "Band gap (optB88-vdW): none, so it is a metal. The density of states at the Fermi level, averaged over about 0.1 eV, is 1.15 per eV per atom."]}, "run_times": {"this_calculation": ["VASP, optB88-vdW single point, 32 runs (12 atoms): from 90 s (196 k-points, light settings) to 44 min (196 k-points, spin-polarised, light settings) on 16 vCPUs, summing to 4.4 h.", "VASP, optB88-vdW single point, 7 runs (24 atoms, spin-polarised): from 11 min (96 k-points, light settings) to 71 min (160 k-points) on 32 vCPUs, summing to 3.2 h.", "The learned potential PET-OMat, finite-difference Hessian to precondition DFT's relaxation, 6 runs: from 8 s (12 atoms) to 17 s (24 atoms) on 4 vCPUs (AMD EPYC), summing to 79 s.", "VASP, optB88-vdW relaxation, 5 runs (12 atoms): from 6.1 min (144 k-points, 4 steps) to 39 min (144 k-points, spin-polarised, 7 steps) on 16 vCPUs, summing to 1.7 h.", "VASP, optB88-vdW relaxation, 2 runs (24 atoms, spin-polarised): 46 min (60 k-points, 5 steps) and 73 min (54 k-points, 13 steps) on 32 vCPUs (AMD EPYC).", "VASP, optB88-vdW single point with band energies (24 atoms, 160 k-points, bands at 102 k-points, spin-polarised): 56 min on 32 vCPUs (AMD EPYC).", "Together these used 294 vCPU-hours."]}}